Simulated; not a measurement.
{"formula": "Ga2Se3", "space_group": "Cc", "property": "relaxed structure and ground state", "method": {"name": "optB88-vdW", "program": "VASP 6.6.1", "in_general": "The crystal is relaxed with density functional theory in VASP, a plane-wave PAW code, using optB88-vdW, a nonlocal van der Waals functional, with spin. DFT starts from a learned potential's guess (PET-MAD or PET-OMat) where that lies near the starting structure, and from the starting structure too where the guess goes far. A few collinear magnetic orders are tried wherever a moment survives, and the relaxation keeps the starting symmetry unless such an order lowers it. All this is at 0 K, for perfectly ordered crystals, without zero-point energy, spin–orbit coupling or a Hubbard U. VASP gives the energies, forces and stresses, and our own optimiser moves the atoms and the cell, with the stress corrected for the finite cutoff."}, "structure": {"cell": {"a": 6.76, "b": 11.815, "c": 6.748, "beta": 108.85}, "sites": [["Ga", "4a", 0, 0.0855, 0], ["Ga", "4a", 0.0301, 0.2523, 0.5036], ["Se", "4a", 0.1297, 0.4182, 0.3583], ["Se", "4a", 0.1405, 0.2627, 0.8923], ["Se", "4a", 0.1705, 0.0783, 0.3878]], "relaxed_in": "optB88-vdW", "starting_structure": "a measured one from the Crystallography Open Database", "before_relaxation": {"space_group": "Cc", "cell": {"a": 6.66, "b": 11.65, "c": 6.66, "beta": 108.12}, "sites": [["Ga", "4a", 0, 0.0798, 0], ["Ga", "4a", 0.0301, 0.2568, 0.5033], ["Se", "4a", 0.1312, 0.4207, 0.3632], ["Se", "4a", 0.1411, 0.2572, 0.8927], ["Se", "4a", 0.1678, 0.0818, 0.3884]]}}, "values": {"volume_Å3_per_atom": 25.51, "density_g_per_cm3": 4.9, "formation_energy_eV_per_atom": -0.58, "band_gap_eV": 0.89, "least_direct_gap_eV": 0.89, "magnetic_order": "none"}, "measured": ["Measured at an unlisted temperature: a = 6.660 Å, b = 11.650 Å, c = 6.660 Å and β = 108.12° (Acta Crystallographica C 39, 968, 1983; COD 2020137). The relaxed volume is 3.9% larger. In the measured cell, the relaxed fractional coordinates put every atom within 0.07 Å of its measured place."], "notes_on_the_results": {"notes": ["Relaxed Ga₂Se₃: space group Cc, 10 atoms in the primitive cell, 25.51 Å³ per atom, 4.90 g/cm³", "Neighbours: Ga1 has 4 Se (1 at 2.37, 1 at 2.49 and 2 at 2.50 Å) [GaSe₄ tetrahedron, angles 101 to 119°]. Ga2 has 4 Se (1 at 2.38, 2 at 2.49 and 1 at 2.50 Å) [GaSe₄ tetrahedron, angles 104 to 111°]. Se1 has 2 Ga at 2.37 and 2.38 Å (103° apart). Se2 has 3 Ga (1 at 2.49 and 2 at 2.50 Å). Se3 has 3 Ga (2 at 2.49 and 1 at 2.50 Å). The shortest Ga–Ga distance is 3.72 Å.", "Formation energy: −0.580 eV per atom, from α-Ga (space group Cmce) and trigonal Se (space group P3_121).", "Magnetism: no moments survive from a start with parallel spins.", "Band gap (optB88-vdW): 0.89 eV, direct, at Γ."]}, "run_times": {"this_calculation": ["VASP, optB88-vdW single point, 2 runs (10 atoms): 64 s (3×3×3 k-mesh, spin-polarised, light settings) and 69 s (100 k-points) on 16 vCPUs (Intel Xeon).", "The learned potential PET-OMat, finite-difference Hessian to precondition DFT's relaxation (10 atoms): 7 s on 4 vCPUs (AMD EPYC).", "VASP, optB88-vdW relaxation (10 atoms, 36 k-points, 3 steps): 2.4 min on 16 vCPUs (Intel Xeon).", "VASP, optB88-vdW single point with band energies (10 atoms, 96 k-points, bands at 155 k-points): 2.8 min on 16 vCPUs (Intel Xeon).", "Together these used 2.0 vCPU-hours."]}}